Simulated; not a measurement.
{"material": "CoAl(110) on B-ended Ta₂B(001) (CuAl₂ structure)", "family": "metal films on borides", "design": {"metal": "CoAl(110)", "substrate": "Ta2B(001):B"}, "interface": "CoAl(110) on B-ended Ta₂B(001) (CuAl₂ structure)", "metal_structure": "caesium chloride", "model": "A clean film on a clean face, at 0 K. It is strained to a common cell with at least six of its atoms to a layer, and never to a smaller one or a multiple of that, even where the two lattices match, so it usually meets the face at many different sites. The work of adhesion is the work to part them, or twice the metal's surface energy if that is less. The contact angle follows from it by the Young–Dupré equation.", "method": "r²SCAN+rVV10 with PAW at 450 eV, in the DFT code. The learned potential PET-MAD searched for the face's reconstruction and the film's placing, and DFT relaxed the lowest that it found, with the ceramic's lower half held and the film's outer layers rigid. There is no dipole correction. Each material's crystal and surface energy, and an insulator's band edges, were calculated once beforehand, and aren't among this design's timed runs.", "check_against_measurements": {"summary": "The work of adhesion was compared with published wetting, mostly read at second hand (Samsonov 1973, Passerone 2006 and 2007, and others). Nearly all is of liquid drops, whose works were divided by 0.78, the median ratio of the liquids' measured tensions to the calculated surface energies. On 18 pairs, changes were 1.21 J/m² off, against 1.36 for predicting none. All 18 were calculated to wet fully, though 13 were measured at over 90°, perhaps on oxidised faces. Each value is then twice the metal's surface energy, whatever the substrate. With one disputed pair, Cu on TiB₂, the method is no better than predicting no change. The height is unchecked. Those pairs are all on TiB₂, ZrB₂ and HfB₂, so the other borides are unchecked, as are films of Sb, Bi and compounds.", "properties": {"work of adhesion": {"bar": "missed, with an error in a change of 1.21 J/m² where at most 0.45 was allowed, and 55% of signs right where 80% were needed", "least_change_taken_as_resolved": "1.3 J/m²"}}}, "warnings": ["This face's ending names its highest atoms, or an ionic crystal's highest cation, which needn't make up its whole outer plane.", "The film is perfectly ordered, and none of its elements is let gather at a face. Its contact angle is only formal."], "work_of_adhesion_J_per_m2": 4.25, "work_to_part_J_per_m2": 4.25, "work_to_part_before_sides_relax_J_per_m2": 4.79, "work_to_part_by_PET_MAD_J_per_m2": 3.71, "given_back_as_sides_relax_J_per_m2": {"film": 0.35, "ceramic": 0.19}, "contact_angle_degrees": 54, "metal_surface_energy_J_per_m2": 2.67, "ceramic_surface_energy_mean_of_both_faces_J_per_m2": 3.34, "first_layer_above_highest_ceramic_atom_angstrom": 1.52, "first_layer_to_nearest_ceramic_atom": {"Al–Ta": {"least_angstrom": 2.64, "mean_angstrom": 2.7, "film_atoms": 6, "film_atoms_near_the_least": 6, "near_means_within_angstrom": 0.35}, "Al–B": {"least_angstrom": 2.18, "mean_angstrom": 2.29, "film_atoms": 6, "film_atoms_near_the_least": 6, "near_means_within_angstrom": 0.35}, "Co–Ta": {"least_angstrom": 2.56, "mean_angstrom": 2.75, "film_atoms": 6, "film_atoms_near_the_least": 5, "near_means_within_angstrom": 0.35}, "Co–B": {"least_angstrom": 1.89, "mean_angstrom": 2.27, "film_atoms": 6, "film_atoms_near_the_least": 3, "near_means_within_angstrom": 0.35}}, "in_the_top_angstrom_of_a_cell_of_the_bare_face": "2 B and 4 Ta", "area_angstrom2": 66.7, "film_principal_strains": [0.0248, -0.0338], "angle_as_laid_between_film_shortest_in_plane_bond_and_face_shortest_repeat_degrees": 36.9, "k_mesh": [5, 2, 1], "crystals": ["Ta₂B is indexed in I4/mcm, with a = 5.775 Å, c = 4.853 Å, as DFT relaxed it. It started from the Crystallography Open Database's entry 1511330, which PET-MAD relaxed first.", "CoAl is indexed in Pm-3m, with a = 2.818 Å, as DFT relaxed it. It started from the Materials Project's entry mp-284, which PET-MAD relaxed first."], "structure_relaxed_by_PET_MAD": {"cell_angstrom": [[5.775, 0.0, 0.0], [0.0, 11.55, 0.0], [0.0, 0.0, 26.704]], "elements": ["Ta", "Ta", "Ta", "Ta", "Ta", "Ta", "Ta", "Ta", "B", "B", "B", "B", "Ta", "Ta", "Ta", "Ta", "Ta", "Ta", "Ta", "Ta", "B", "B", "B", "B", "Ta", "Ta", "Ta", "Ta", "Ta", "Ta", "Ta", "Ta", "B", "B", "B", "B", "Ta", "Ta", "Ta", "Ta", "Ta", "Ta", "Ta", "Ta", "B", "B", "B", "B", "Al", "Al", "Al", "Al", "Al", "Al", "Co", "Co", "Co", "Co", "Co", "Co", "Al", "Al", "Al", "Al", "Al", "Al", "Co", "Co", "Co", "Co", "Co", "Co", "Al", "Al", "Al", "Al", "Al", "Al", "Co", "Co", "Co", "Co", "Co", "Co", "Al", "Al", "Al", "Al", "Al", "Al", "Co", "Co", "Co", "Co", "Co", "Co"], "positions_angstrom": [[4.829, 1.934, 5.5], [4.829, 7.709, 5.5], [0.947, 3.842, 5.5], [0.947, 9.617, 5.5], [1.934, 0.948, 5.5], [1.934, 6.723, 5.5], [3.841, 4.83, 5.501], [3.841, 10.606, 5.501], [2.888, 2.888, 6.632], [2.888, 8.663, 6.632], [0.0, 0.001, 6.638], [0.0, 5.776, 6.638], [1.92, 4.808, 7.89], [1.92, 10.583, 7.89], [4.807, 3.856, 7.889], [4.807, 9.631, 7.889], [3.855, 0.968, 7.889], [3.855, 6.743, 7.889], [0.968, 1.92, 7.89], [0.968, 7.696, 7.89], [0.0, 0.0, 9.082], [0.0, 5.775, 9.082], [2.888, 2.888, 9.082], [2.888, 8.663, 9.082], [4.815, 1.896, 10.358], [4.788, 7.714, 10.339], [0.983, 3.838, 10.323], [0.954, 9.65, 10.372], [1.911, 0.966, 10.367], [1.922, 6.77, 10.33], [3.858, 4.793, 10.318], [3.852, 10.578, 10.373], [2.922, 2.896, 11.653], [2.847, 8.647, 11.702], [5.761, 0.002, 11.749], [5.784, 5.772, 11.543], [1.968, 4.853, 12.675], [1.875, 10.532, 12.845], [4.908, 3.821, 12.729], [4.701, 9.66, 12.87], [3.853, 1.027, 12.815], [3.87, 6.713, 12.742], [1.06, 1.901, 12.855], [0.886, 7.692, 12.792], [5.744, 0.021, 13.676], [5.807, 5.731, 13.292], [2.937, 3.004, 13.525], [2.83, 8.568, 13.584], [7.205, 7.846, 15.374], [7.056, 3.882, 15.133], [7.226, 11.724, 15.284], [4.34, 7.88, 15.183], [4.136, 3.988, 15.288], [4.218, 11.586, 15.301], [5.862, 9.803, 15.142], [5.67, 5.892, 15.172], [5.559, 1.965, 15.094], [8.625, 9.743, 15.25], [8.526, 5.931, 15.136], [8.593, 2.009, 15.248], [7.16, 9.754, 17.244], [7.143, 5.881, 17.195], [7.113, 2.047, 17.203], [4.284, 9.738, 17.221], [4.227, 5.901, 17.187], [4.25, 2.041, 17.225], [5.701, 7.818, 17.234], [5.681, 3.974, 17.198], [5.706, 11.667, 17.243], [8.616, 7.825, 17.262], [8.548, 3.962, 17.229], [8.593, 11.669, 17.273], [7.142, 7.819, 19.211], [7.142, 3.969, 19.211], [7.142, 11.669, 19.211], [4.254, 7.819, 19.211], [4.254, 3.969, 19.211], [4.254, 11.669, 19.211], [5.698, 9.744, 19.211], [5.698, 5.894, 19.211], [5.698, 2.044, 19.211], [8.586, 9.744, 19.211], [8.586, 5.894, 19.211], [8.586, 2.044, 19.211], [7.142, 9.744, 21.204], [7.142, 5.894, 21.204], [7.142, 2.044, 21.204], [4.254, 9.744, 21.204], [4.254, 5.894, 21.204], [4.254, 2.044, 21.204], [5.698, 7.819, 21.204], [5.698, 3.969, 21.204], [5.698, 11.669, 21.204], [8.586, 7.819, 21.204], [8.586, 3.969, 21.204], [8.586, 11.669, 21.204]]}, "structure_relaxed_by_DFT": {"cell_angstrom": [[5.775, 0.0, 0.0], [0.0, 11.55, 0.0], [0.0, 0.0, 26.704]], "elements": ["Ta", "Ta", "Ta", "Ta", "Ta", "Ta", "Ta", "Ta", "B", "B", "B", "B", "Ta", "Ta", "Ta", "Ta", "Ta", "Ta", "Ta", "Ta", "B", "B", "B", "B", "Ta", "Ta", "Ta", "Ta", "Ta", "Ta", "Ta", "Ta", "B", "B", "B", "B", "Ta", "Ta", "Ta", "Ta", "Ta", "Ta", "Ta", "Ta", "B", "B", "B", "B", "Al", "Al", "Al", "Al", "Al", "Al", "Co", "Co", "Co", "Co", "Co", "Co", "Al", "Al", "Al", "Al", "Al", "Al", "Co", "Co", "Co", "Co", "Co", "Co", "Al", "Al", "Al", "Al", "Al", "Al", "Co", "Co", "Co", "Co", "Co", "Co", "Al", "Al", "Al", "Al", "Al", "Al", "Co", "Co", "Co", "Co", "Co", "Co"], "positions_angstrom": [[4.829, 1.934, 5.5], [4.829, 7.709, 5.5], [0.947, 3.842, 5.5], [0.947, 9.617, 5.5], [1.934, 0.948, 5.5], [1.934, 6.723, 5.5], [3.841, 4.83, 5.501], [3.841, 10.606, 5.501], [2.888, 2.888, 6.632], [2.888, 8.663, 6.632], [0.0, 0.001, 6.638], [0.0, 5.776, 6.638], [1.92, 4.808, 7.89], [1.92, 10.583, 7.89], [4.807, 3.856, 7.889], [4.807, 9.631, 7.889], [3.855, 0.968, 7.889], [3.855, 6.743, 7.889], [0.968, 1.92, 7.89], [0.968, 7.696, 7.89], [0.0, 0.0, 9.082], [0.0, 5.775, 9.082], [2.888, 2.888, 9.082], [2.888, 8.663, 9.082], [4.811, 1.905, 10.328], [4.79, 7.728, 10.306], [0.98, 3.835, 10.298], [0.956, 9.651, 10.335], [1.916, 0.962, 10.332], [1.927, 6.77, 10.297], [3.847, 4.795, 10.287], [3.847, 10.595, 10.33], [2.916, 2.909, 11.62], [2.847, 8.651, 11.651], [5.759, 0.016, 11.701], [5.778, 5.782, 11.454], [1.96, 4.872, 12.653], [1.866, 10.531, 12.816], [4.905, 3.84, 12.711], [4.69, 9.675, 12.828], [3.854, 1.038, 12.793], [3.856, 6.712, 12.698], [1.054, 1.915, 12.821], [0.875, 7.709, 12.743], [5.744, 0.029, 13.652], [5.796, 5.76, 13.209], [2.917, 3.019, 13.525], [2.84, 8.566, 13.563], [7.219, 7.835, 15.32], [7.058, 3.831, 15.085], [7.231, 11.719, 15.246], [4.356, 7.881, 15.133], [4.126, 3.96, 15.248], [4.214, 11.556, 15.261], [5.876, 9.795, 15.093], [5.69, 5.867, 15.09], [5.542, 1.938, 15.066], [8.612, 9.736, 15.218], [8.536, 5.915, 15.034], [8.616, 1.977, 15.222], [7.164, 9.739, 17.196], [7.148, 5.866, 17.131], [7.117, 2.031, 17.156], [4.291, 9.722, 17.172], [4.235, 5.886, 17.122], [4.25, 2.024, 17.184], [5.71, 7.8, 17.172], [5.682, 3.956, 17.14], [5.708, 11.653, 17.186], [8.625, 7.807, 17.197], [8.546, 3.949, 17.176], [8.595, 11.65, 17.225], [7.145, 7.806, 19.164], [7.145, 3.956, 19.164], [7.145, 11.656, 19.164], [4.257, 7.806, 19.164], [4.257, 3.956, 19.164], [4.257, 11.656, 19.164], [5.701, 9.731, 19.164], [5.701, 5.881, 19.164], [5.701, 2.031, 19.164], [8.588, 9.731, 19.164], [8.588, 5.881, 19.164], [8.588, 2.031, 19.164], [7.145, 9.731, 21.156], [7.145, 5.881, 21.156], [7.145, 2.031, 21.156], [4.257, 9.731, 21.156], [4.257, 5.881, 21.156], [4.257, 2.031, 21.156], [5.701, 7.806, 21.156], [5.701, 3.956, 21.156], [5.701, 11.656, 21.156], [8.588, 7.806, 21.156], [8.588, 3.956, 21.156], [8.588, 11.656, 21.156]]}, "notes_on_the_results": {"warnings": ["The ceramic's top, from which the height is taken, is at its highest B, and 0.26 Å above the bare face's. Of the atoms in its outer 1 Å, 3 of 4 B have risen by 0.14 to 0.26 Å and 1 of 4 B has sunk by 0.18 Å. The rest have kept their heights within 0.1 Å."]}, "run_times": ["search of a film's placings with PET-MAD (96 atoms): 69 s on 16 vCPUs (AMD EPYC).", "r²SCAN+rVV10 relaxation of a slab, 5 runs (48 to 96 atoms): 49 to 121 s each on 16 vCPUs (AMD EPYC, Intel Xeon)."]}